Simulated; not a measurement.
{"formula": "Rb3K2PuO6", "space_group": "C2/m", "property": "effective masses", "method": {"name": "r²SCAN without spin–orbit coupling or phonons, as the bare bands' conductivity masses, averaged over each edge's carriers at 300 K", "program": "The DFT code and BoltzTraP2 26.3.1"}, "notes": ["A carrier's mass is the harmonic mean over directions.", "The distance to the next band is the least at one k-point, among the states within 0.1 eV of the edge.", "A density-of-states mass is that of one band with both spins which would hold as many carriers.", "The moments are held in their order, which a real crystal may have lost at 300 K. Another order, even of nearly the same energy, can halve or double a heavy mass.", "In reality an actinide's 5f bands are much changed by spin–orbit coupling and by correlation, which are left out, so the figures for any edge that is made of them are only a rough guide.", "Coordinates of k are in the reciprocal axes of the conventional cell.", "The remaining notes are on the crystal's structure and ground state.", "A partly filled 5f shell has several states in r²SCAN, and a calculation can end in one that is up to 0.1 eV per atom above the lowest, with another gap and another ranking of the magnetic orders.", "r²SCAN puts the filled 5f levels of plutonium too high and the empty ones too low, so the real gap may be much wider than r²SCAN's, as it was by 1.5 to 2 eV in our tests of three dioxides.", "With spin–orbit coupling a gap in r²SCAN is usually too narrow, so it needn't be nearer the real one than the gap without.", "r²SCAN can choose the wrong magnetic order, or give one to a crystal that really has none."], "caution": "Some of these results are doubtful; see the notes after them.", "values": {"electron_mass_mₑ": 31, "electron_masses_by_direction_mₑ": {"at 4° from [10−1]": 23, "at 3° from [101]": 28, "along b": 50}, "electron_density_of_states_mass_mₑ": 15, "effective_density_of_conduction_states_at_300_K_per_cm3": 1.4e+21, "conduction_bottom_at": "Γ", "distance_to_the_next_conduction_band_of_its_spin_eV": 0.0, "distance_to_the_conduction_bottom_of_the_other_spin_eV": 0.17, "hole_mass_mₑ": 6.6, "hole_masses_by_direction_mₑ": {"at 12° from [101]": 4.3, "along b": 9.0, "at 12° from [10−1]": 9.2}, "hole_density_of_states_mass_mₑ": 8.6, "effective_density_of_valence_states_at_300_K_per_cm3": 6.3e+20, "valence_top_at": "zone-boundary point k = (0, 1, 0)", "distance_to_the_next_valence_band_of_its_spin_eV": 0.0, "distance_to_the_valence_top_of_the_other_spin_eV": 0.07}, "structure": {"cell": {"a": 6.551, "b": 11.216, "c": 6.582, "beta": 109.2}, "sites": [["Rb", "2a", 0, 0, 0], ["Rb", "4g", 0, 0.3257, 0], ["K", "4h", 0, 0.1656, 0.5], ["Pu", "2d", 0, 0.5, 0.5], ["O", "4i", 0.3133, 0, 0.691], ["O", "8j", 0.1895, 0.3726, 0.6878]], "relaxed_in": "r²SCAN", "starting_structure": "a calculated one from the Alexandria database"}, "ground_state": {"method": "r²SCAN", "program": "dft", "energy_above_hull_meV_per_atom": 0, "magnetic_order": "ferromagnetic", "kind_of_order_is_decided_in_this_method": false}, "notes_on_the_results": {"notes": ["HSE06 puts the valence top at zone-boundary point k = (0.5, 0.5, −0.5), so the holes' masses may differ from these.", "The remaining notes are on the crystal's structure and ground state.", "The ground state's moments on plutonium are the spins alone, without the orbital moments that spin–orbit coupling brings. The real moments on plutonium, and their order, may be quite different, or they may vanish.", "The magnetic order is undecided, since the lowest states are too close to rank with confidence."], "on_the_method": {"known_error": "We have no test on magnets or on bands as narrow as its electrons' and holes', whose masses depend strongly on the functional, and whose real carriers often hop as small polarons."}}, "run_times": {"this_property": ["r²SCAN single point with band energies, 5 runs (12 atoms, 192 k-points, spin-polarised): from 25 s (bands at 43 k-points) to 50 s (bands at 302 k-points) on 16 vCPUs (AMD EPYC), summing to 3.1 min.", "BoltzTraP2, band interpolation and Boltzmann transport (12 atoms, 21 bands, 386 irreducible k-points): 16 s on 4 vCPUs (Intel Xeon).", "Together these used 50 vCPU-minutes."]}}